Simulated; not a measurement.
{"formula": "Zr2PdAs2", "space_group": "P6_3/mmc", "property": "plasma frequency and Fermi velocity", "method": {"name": "r²SCAN", "program": "The DFT code and BoltzTraP2 26.3.1", "known_error": "In our tests on 28 metals, its plasma frequencies missed the measured ones by 13% in the median and were mostly too high, most of all in the magnets Fe and FeSn, at 1.7 and 2.6 times the measured."}, "notes": ["BoltzTraP2 interpolated the bands from 4114 irreducible k-points. The sums over the Fermi surface are at 300 K, without spin–orbit coupling. The plasma frequency is Drude's, unscreened. All electrons are taken to have one mean free path λ, which isn't calculated. Correlations that make electrons heavier are left out."], "values": {"plasma_frequency_eV": 2.18, "rms_fermi_velocity_1e5_m_per_s": 4.91, "resistivity_times_mean_free_path_1e-16_ohm_m2": 54.6, "lowest_plasma_frequency_eV": 2.17, "highest_plasma_frequency_eV": 2.19, "resistivity_times_mean_free_path_along_best_axis_1e-16_ohm_m2": 54.0, "resistivity_times_mean_free_path_along_worst_axis_1e-16_ohm_m2": 54.9}, "structure": {"cell": {"a": 4.089, "c": 13.042}, "sites": [["Zr", "4f", "1/3", "2/3", 0.6072], ["Pd", "2b", 0, 0, 0.25], ["As", "2a", 0, 0, 0], ["As", "2c", "1/3", "2/3", 0.25]], "relaxed_in": "r²SCAN", "starting_structure": "a calculated one from the Alexandria database"}, "ground_state": {"method": "r²SCAN", "program": "dft", "energy_above_hull_meV_per_atom": 78, "magnetic_order": "none"}, "notes_on_the_results": {"notes": ["The plasma frequency is 2.17 eV in the ab plane and 2.19 along c, with a root mean square of 2.18. On their own k-mesh, these sums have 0.14 states per eV and atom at the Fermi level.", "The resistivity times λ is 54.9 × 10⁻¹⁶ Ω m² in the ab plane and 54.0 along c, with a harmonic mean of 54.6."]}, "run_times": {"this_property": ["r²SCAN single point with band energies, 2 runs (10 atoms, 300 k-points): 13 s (bands at 57 k-points) and 34 s (bands at 90 k-points) on 4 vCPUs (Intel Xeon).", "r²SCAN single point with band energies, 12 runs (10 atoms, 300 k-points): from 8 s (bands at 224 k-points) to 41 s (bands at 1,372 k-points) on 16 vCPUs, summing to 3.8 min.", "BoltzTraP2, band interpolation and Boltzmann transport, 5 runs (10 atoms, 10 bands): from 4 s (57 irreducible k-points) to 23 s (1,536 irreducible k-points) on 4 vCPUs (Intel Xeon), summing to 42 s.", "BoltzTraP2, band interpolation and Boltzmann transport (10 atoms, 10 bands, 4,114 irreducible k-points): 1.8 min on 32 vCPUs (Intel Xeon).", "Together these used 2.1 vCPU-hours."]}}